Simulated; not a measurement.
{"property": "formation energy and charge levels of a defect in a 2D semiconductor or insulator", "host": "monolayer ZrSe₂ (1T)", "formula": "ZrSe2", "defect": "an adatom of Pt", "symbol": "Pt_ad", "series": ["Adatoms on monolayer ZrSe₂, with what is put in changing", "Monolayers with Pt as an adatom, with the host changing"], "method": "Plane-wave PAW DFT in our DFT code, on a free-standing monolayer that repeats only in its plane, with no symmetry and no vibrations. r²SCAN+rVV10 made 97 rough relaxations in a cell of 36 sites at one k-point, from different sites, remade bonds, random moves and net spins, and from the lowest neutral shapes among 120 relaxations in the learned potential PET-MAD and in another. r²SCAN+rVV10 relaxed the lowest few at each charge in the main cell of 108 sites at Γ, and HSE06, which has no dispersion here, relaxed the lowest few of those, and each charge's shape at the next. r²SCAN+rVV10 also tried HSE06's lowest. rev-vdW-DF2 relaxed only r²SCAN+rVV10's lowest, or failing that HSE06's. Each of these three functionals has its own lattice, which is held. Forces were brought under 0.025 eV/Å. The charges from −2 to +2 were tried. The screened hybrid is a single point on HSE06's structure. It is r²SCAN with a share of exact exchange that follows the sheet's calculated screening, from 7% at short range to 100% at long range. Spin–orbit coupling is only in the values that name it, which are single points with any moment along the normal. Each listed charge's lowest state in the main cell was tested by our DFT code's search for lower electronic states. A charged cell is corrected to a lone defect by our own form of the dielectric-slab correction (after Komsa and others, Phys. Rev. X 4, 031044), with r²SCAN+rVV10's static polarisabilities and the far atoms' potentials.", "lab_check_and_known_error": "This kind missed its lab check for levels, sites and ionisation energies, and passed it for the type of doping. The levels were measured by tunnelling in Mo and W dichalcogenides on substrates, while these sheets are free, and are themselves uncertain by 0.1 to 0.35 eV. With spin–orbit shifts added, HSE06's one-electron levels missed 21 measured depths by 0.30 eV on average (14% of the gap, against a mark of 10%), mostly by being shallower, and ordered 87% of clearly different pairs rightly. Its charge transition levels missed 12 by 0.29 eV (15%), the screened hybrid's by 0.27 (14%), and both ordered only 55% rightly. HSE06 had the measured type of doping in 24 of 26 cases, and the site, shape or spin in 10 of 14, some of them measured on thicker crystals, and two hosts' ionisation energies missed by 3% on average. Before doubtful measurements were set aside those were 25 of 29, 10 of 15 and, for three hosts, 6%. No formation energy was checked against a measurement. In r²SCAN+rVV10, and mostly in Mo and W dichalcogenides, a cell about twice as large moved formation energies and levels by 0.02 eV on average (under 1% of the mean energy or gap), though a shallow carrier's can move by 0.2. In that functional VASP repeated 49 formation energies to 0.02 eV on average (0.7% of their mean size), and 99 levels to under 0.01 eV (0.3% of the gap). In 59 cases from across this kind, a search with three times the starts found an HSE06 state that was over 0.1 eV lower (4% of a typical gap) at 10 of 195 charges, by up to 0.85 eV, though at none in a Mo or W dichalcogenide.", "definitions": "A defect counts as named while its guests stay near their sites and no other atom leaves its own by most of a bond. Other defects of the same atoms, such as swaps, weren't searched in full. Charge transition levels are thermodynamic, between the lowest shapes and spins found at each charge, and include the weakly screened energy of charging a sheet in vacuum. Of the band gaps, only the screened hybrid's and G₀W₀'s have that energy too, so a level just beyond another method's edge (a negative depth) can be inside a free sheet's gap. The screened hybrid's depths can be a few tenths of an eV too large, as its gap is mostly wider than G₀W₀'s and lacks spin–orbit coupling. A substrate or a dielectric would narrow the gap, and make donors and acceptors shallower. A carrier spreads over the cell if its mean weight on the outer half of the atoms is over 60% of that on all. A charge that is only such a carrier isn't counted, and a method that doesn't hold a charge has no value for its levels. A defect that is positive at mid-gap acts as a donor, and one that is negative as an acceptor, while a neutral one may still be a deep trap. There two charges are given where a level lies within 0.1 eV, and a neutral defect's spread carrier counts as given up. The screening length is 2π times the in-plane polarisability. One-electron levels are Kohn–Sham eigenvalues above that method's valence band, aligned by the far atoms with no charge correction. They're among the ten bands on either side of the last filled one, less those that spread over the cell. Without spin or spin–orbit coupling each holds two electrons. HSE06's solid reservoirs have r²SCAN+rVV10's cells, which are scaled to its own minimum unless they hold layers, chains or molecules. In a limit that is rich in one of the host's elements, the monolayer sets the other's, and no further compound is considered. A method in which the monolayer is unstable against its elements has no such limits. Heights count from the bent sheet, and nearest atoms are in Å from the defect's middle, with z along the normal. Moments are Hirshfeld's. A small v is a vacancy.", "notes": ["HSE06 suits metals poorly, so its formation energies that rest on metallic Pt are less sure, though the levels don't rest on that. In HSE06, r²SCAN+rVV10 and rev-vdW-DF2 that metal has a cohesion of about 4.9, 6.1 and 5.9 eV an atom.", "Pt_ad(+2) is counted, in r²SCAN+rVV10 and the runs that start from it, with a net spin of 0 μB and another shape. There: One Pt lies 0.34 Å beyond the sheet's outer plane of atoms, in a hollow, with 3 Se at 2.33 and 2.49 (×2) Å and 1 Zr at 2.54 Å. Of the host's atoms, these have drawn apart: Se–Zr from 2.69 to 4.03 Å. The sheet bends by 0.2 Å across the cell.", "Pt_ad(+2) has another spin within 0.05 eV in HSE06, so its spin is undecided.", "At the charge +1, HSE06 didn't hold a further hole at the defect.", "In the screened hybrid the charge -2 is stable over less than 0.15 eV, which is within the method's error."], "host_values": {"lattice_constants_Å": {"HSE06": [3.792], "r²SCAN+rVV10": [3.793], "rev-vdW-DF2": [3.777]}, "bonds_in_HSE06_Å": {"Zr–Se": [2.69]}, "band_gap_eV": {"HSE06": 1.21, "screened hybrid": 1.82, "r²SCAN+rVV10": 0.84, "rev-vdW-DF2": 0.46, "r²SCAN+rVV10 with spin–orbit coupling": 0.69, "G₀W₀ from r²SCAN, on HSE06's structure": 1.74}, "valence_band_from_the_vacuum_eV": {"HSE06": -6.18, "screened hybrid": -6.5, "r²SCAN+rVV10": -5.99, "rev-vdW-DF2": -5.76, "r²SCAN+rVV10 with spin–orbit coupling": -5.83}, "static_screening_length_in_r²SCAN+rVV10_Å": 169.1, "carriers_trapped_by_the_perfect_sheet": {"about": "In the same cells and methods, the sheet with no defect was searched for a pair of holes or of electrons that traps itself, from joined atoms and broken bonds, and in HSE06 for a single carrier, from a few distortions. A positive depth means that they are lower trapped than in the band, and a negative one that the state is metastable. No barrier to trapping was calculated, and none of this was checked against a measurement.", "states": [{"carriers": "two holes", "structure_in_HSE06": "Of the host's atoms, these have drawn together: Se–Se from 3.79 to 2.39 Å. Of the host's atoms, these have drawn apart: Se–Zr from 2.69 to 3.69 Å (×2). The sheet bends by 0.3 Å across the cell.", "transition": "(+2/0)", "above_the_valence_band_eV": {"HSE06": -0.48, "screened hybrid": -0.25, "r²SCAN+rVV10": -0.73}}]}, "formation_energy_eV_per_formula_unit": {"HSE06": -4.71, "r²SCAN+rVV10": -4.49, "rev-vdW-DF2": -3.9}}, "formation_energy_when_neutral_eV": {"from fcc Pt": {"HSE06": 0.59, "r²SCAN+rVV10": 1.07, "rev-vdW-DF2": 0.89}}, "energy_released_as_the_free_neutral_atom_joins_the_sheet_eV": {"HSE06": 4.26, "r²SCAN+rVV10": 5.04, "rev-vdW-DF2": 5.02}, "charge_with_the_Fermi_level_at_mid_gap": {"HSE06": "0", "screened hybrid": "0", "r²SCAN+rVV10": "0", "rev-vdW-DF2": "0"}, "charges_stable_within_the_gap": {"HSE06": [0], "screened hybrid": [2, 0, -1, -2]}, "charge_transition_levels": [{"transition": "(+2/0)", "caution": "Some of these results are doubtful; see the notes after them.", "from_the_vacuum_eV": {"HSE06": -6.29, "screened hybrid": -6.29, "r²SCAN+rVV10": -6.37, "rev-vdW-DF2": -6.24, "r²SCAN+rVV10 with spin–orbit coupling": -6.33}, "above_the_valence_band_eV": {"HSE06": -0.12, "screened hybrid": 0.21, "r²SCAN+rVV10": -0.38, "rev-vdW-DF2": -0.48, "r²SCAN+rVV10 with spin–orbit coupling": -0.5}, "below_the_conduction_band_eV": {"HSE06": 1.32, "screened hybrid": 1.61, "r²SCAN+rVV10": 1.22, "rev-vdW-DF2": 0.94, "r²SCAN+rVV10 with spin–orbit coupling": 1.19}, "notes_on_the_results": {"caution": ["The defect overlaps its images, so this value depends on the cell's size. In r²SCAN+rVV10 it moves by -0.18 eV from Γ to the zone's boundary. At the charge +2, r²SCAN+rVV10 has another shape or spin than HSE06, and rev-vdW-DF2 starts from that. At the charge +2 the carrier is lower when spread over the cell in r²SCAN+rVV10, where a higher state that holds it is counted. In the screened hybrid the two carriers come together (negative U), as no stable state was found at the charge +1."]}}, {"transition": "(0/-1)", "from_the_vacuum_eV": {"HSE06": -4.97, "screened hybrid": -5.01, "r²SCAN+rVV10": -5.1, "r²SCAN+rVV10 with spin–orbit coupling": -5.09}, "above_the_valence_band_eV": {"HSE06": 1.21, "screened hybrid": 1.49, "r²SCAN+rVV10": 0.89, "r²SCAN+rVV10 with spin–orbit coupling": 0.74}, "below_the_conduction_band_eV": {"HSE06": -0.01, "screened hybrid": 0.34, "r²SCAN+rVV10": -0.05, "r²SCAN+rVV10 with spin–orbit coupling": -0.05}}, {"transition": "(-1/-2)", "caution": "Some of these results are doubtful; see the notes after them.", "from_the_vacuum_eV": {"HSE06": -4.66, "screened hybrid": -4.71, "r²SCAN+rVV10": -4.8, "r²SCAN+rVV10 with spin–orbit coupling": -4.8}, "above_the_valence_band_eV": {"HSE06": 1.52, "screened hybrid": 1.79, "r²SCAN+rVV10": 1.19, "r²SCAN+rVV10 with spin–orbit coupling": 1.04}, "below_the_conduction_band_eV": {"HSE06": -0.31, "screened hybrid": 0.04, "r²SCAN+rVV10": -0.35, "r²SCAN+rVV10 with spin–orbit coupling": -0.35}, "notes_on_the_results": {"caution": ["The defect overlaps its images, so this value depends on the cell's size. In r²SCAN+rVV10 it moves by +0.12 eV from Γ to the zone's boundary."]}}], "agreement_of_the_methods": "HSE06, r²SCAN+rVV10 and rev-vdW-DF2 agree on the sign of the formation energy from the elements, and span 0.48 eV, or 45% of the largest. HSE06, screened hybrid, r²SCAN+rVV10 and rev-vdW-DF2 agree on its charge at mid-gap. From the vacuum, the 4 functionals' (+2/0) levels span 0.13 eV, or 11% of HSE06's gap. From the vacuum, the 3 functionals' (0/-1) levels span 0.13 eV, or 11% of HSE06's gap. From the vacuum, the 3 functionals' (-1/-2) levels span 0.14 eV, or 12% of HSE06's gap.", "states": [{"charge": 2, "method": "HSE06", "net_spin_μB": 2, "structure": "One Pt lies 0.37 Å beyond the sheet's outer plane of atoms, in line with a site of Se on the sheet's far side along the normal, with 3 Se at 2.41 Å and 3 Zr at 2.90 Å.", "largest_moments_μB": ["Pt 0.26", "Se 0.12", "Se 0.12", "Se 0.12"], "Bader_charges_e": ["Pt -0.36"], "one_electron_levels_in_the_gap_eV": {"HSE06": ["0.26 (×2): down, empty, 78% on Se, 11% on Pt, 11% on Zr"], "r²SCAN+rVV10 with spin–orbit coupling": ["0.16 (×2): empty"]}, "charge_correction_eV": 1.59, "nearest_atoms": ["Pt 0.00 0.00 2.02", "Se -2.07 1.20 1.77", "Se 0.00 -2.40 1.77", "Se 2.08 1.20 1.77", "Zr -1.90 -1.10 0.13", "Zr 0.00 2.20 0.13", "Zr 1.91 -1.10 0.13", "Se 0.00 0.00 -1.47"], "next_states_found": [{"higher_by_eV": {"HSE06": 0.03}, "net_spin_μB": 0, "structure": "One Pt lies 0.36 Å beyond the sheet's outer plane of atoms, in line with a site of Se on the sheet's far side along the normal, with 3 Se at 2.38 and 2.43 (×2) Å and 3 Zr at 2.87 (×2) and 2.93 Å."}]}, {"charge": 0, "method": "HSE06", "net_spin_μB": 0, "structure": "One Pt lies 0.39 Å beyond the sheet's outer plane of atoms, in line with a site of Se on the sheet's far side along the normal, with 3 Se at 2.44 Å and 3 Zr at 2.85 Å. The sheet bends by 0.2 Å across the cell.", "Bader_charges_e": ["Pt -0.45"], "one_electron_levels_in_the_gap_eV": {"HSE06": [], "r²SCAN+rVV10 with spin–orbit coupling": []}, "nearest_atoms": ["Pt 0.00 0.00 2.12", "Se 2.10 1.21 1.83", "Se 0.00 -2.42 1.83", "Se -2.10 1.21 1.83", "Zr 0.00 2.17 0.27", "Zr 1.88 -1.09 0.27", "Zr -1.88 -1.09 0.27", "Se 0.00 0.00 -1.36"], "next_states_found": [{"higher_by_eV": {"HSE06": 0.19}, "net_spin_μB": 0, "structure": "One Pt lies 0.24 Å beyond the sheet's outer plane of atoms, in a hollow, with 2 Se at 2.38 and 2.43 Å and 3 Zr at 2.56, 2.88 and 3.12 Å. Of the host's atoms, these have drawn apart: Se–Zr from 2.69 to 3.82 Å. The sheet bends by 0.2 Å across the cell."}]}, {"charge": -1, "method": "HSE06", "net_spin_μB": 1, "structure": "One Pt lies 0.31 Å beyond the sheet's outer plane of atoms, in line with a site of Se on the sheet's far side along the normal, with 3 Se at 2.45 Å and 3 Zr at 2.81 Å. The sheet bends by 0.2 Å across the cell.", "largest_moments_μB": ["Zr 0.08", "Zr 0.08", "Zr 0.08", "Zr 0.07", "Zr 0.07", "Zr 0.07"], "Bader_charges_e": ["Pt -0.52"], "one_electron_levels_in_the_gap_eV": {"HSE06": ["0.95: up, filled, 59% on Zr, 35% on Se, 6% on Pt"], "r²SCAN+rVV10 with spin–orbit coupling": ["0.56: filled"]}, "charge_correction_eV": 0.39, "nearest_atoms": ["Pt 0.00 0.00 2.07", "Se 2.12 1.22 1.88", "Se 0.00 -2.44 1.88", "Se -2.12 1.22 1.88", "Zr 1.88 -1.09 0.29", "Zr 0.00 2.17 0.28", "Zr -1.88 -1.09 0.29", "Se 0.00 0.00 -1.36"]}, {"charge": -2, "method": "HSE06", "net_spin_μB": 0, "structure": "One Pt lies 0.22 Å beyond the sheet's outer plane of atoms, in line with a site of Se on the sheet's far side along the normal, with 3 Se at 2.47 Å and 3 Zr at 2.75 Å. The sheet bends by 0.2 Å across the cell.", "Bader_charges_e": ["Pt -0.62"], "one_electron_levels_in_the_gap_eV": {"HSE06": ["0.95: filled, 58% on Zr, 35% on Se, 6% on Pt"], "r²SCAN+rVV10 with spin–orbit coupling": ["0.56 (×2): filled"]}, "charge_correction_eV": 1.61, "nearest_atoms": ["Pt 0.00 0.00 1.97", "Se 2.14 1.24 1.91", "Se 0.00 -2.47 1.91", "Se -2.14 1.24 1.91", "Zr 0.00 2.16 0.28", "Zr -1.87 -1.08 0.28", "Zr 1.87 -1.08 0.28", "Se 0.00 0.00 -1.39"]}], "lowest_neutral_shapes_of_the_search": [{"method": "r²SCAN+rVV10, roughly, in the small cell", "above_the_lowest_eV": 0.0, "net_spin_μB": 0, "structure": "One Pt lies 0.33 Å beyond the sheet's outer plane of atoms, in line with a site of Se on the sheet's far side along the normal, with 3 Se at 2.42 and 2.44 (×2) Å and 3 Zr at 2.84 Å."}, {"method": "r²SCAN+rVV10, roughly, in the small cell", "above_the_lowest_eV": 0.23, "net_spin_μB": 0, "structure": "One Pt lies 0.18 Å beyond the sheet's outer plane of atoms, in a hollow, with 2 Se at 2.38 and 2.42 Å and 3 Zr at 2.54, 2.87 and 3.08 Å. Of the host's atoms, these have drawn apart: Se–Zr from 2.69 to 3.14 Å and Se–Zr from 2.69 to 3.74 Å."}, {"method": "r²SCAN+rVV10, roughly, in the small cell", "above_the_lowest_eV": 0.31, "net_spin_μB": 0, "structure": "One Pt lies 0.10 Å beyond the sheet's outer plane of atoms, in a hollow, with 2 Se at 2.40 Å and 3 Zr at 2.52, 2.97 and 2.99 Å. Of the host's atoms, these have drawn apart: Se–Zr from 2.69 to 3.52 Å and Se–Zr from 2.69 to 3.58 Å."}], "run_times": ["r²SCAN+rVV10 single point in our DFT code (36 atoms): 15 s on 4 vCPUs (AMD EPYC).", "r²SCAN+rVV10 rough relaxations of the search, up to eight in turn, in our DFT code, 17 runs (37 atoms): 47 to 1,153 s each on 4 vCPUs (AMD EPYC 9755).", "relaxations with a learned potential, and not DFT (37 atoms): 3 s on one shared H100.", "relaxations with the learned potential PET-MAD, and not DFT (37 atoms): 130 s on 16 vCPUs (AMD EPYC).", "r²SCAN+rVV10 single point in our DFT code, 6 runs (108 to 109 atoms): 99 to 234 s each on 16 vCPUs (AMD EPYC, AMD EPYC 9755, Intel Xeon 6975P-C).", "r²SCAN+rVV10 relaxation in our DFT code, 11 runs (109 atoms): 198 to 563 s each on 16 vCPUs (AMD EPYC 9755, Intel Xeon 6975P-C).", "HSE06 single point in our DFT code (108 atoms): 16 s on one H200.", "HSE06 relaxation in our DFT code, 10 runs (109 atoms): 14 to 35 s each on one H100.", "HSE06 search for a lower electronic state in our DFT code, 5 runs (109 atoms): 39 to 137 s each on one H100.", "r²SCAN+rVV10 search for a lower electronic state in our DFT code, in which at least one calculation stopped for want of memory, 2 runs (109 atoms): 572 to 577 s each on 16 vCPUs (AMD EPYC 9755, Intel Xeon 6975P-C).", "r²SCAN+rVV10 search for a lower electronic state in our DFT code, 2 runs (109 atoms): 19 to 31 s each on one H100.", "screened hybrid single point in our DFT code (108 atoms): 40 s on one H200.", "screened hybrid single point with a search for a lower electronic state in our DFT code, 4 runs (109 atoms): 73 to 191 s each on one H100.", "rev-vdW-DF2 single point in our DFT code (108 atoms): 57 s on 16 vCPUs (AMD EPYC).", "rev-vdW-DF2 relaxation with a search for a lower electronic state in our DFT code, 4 runs (109 atoms): 124 to 327 s each on 16 vCPUs (AMD EPYC 9755, Intel Xeon 6975P-C, Intel Xeon Platinum 8488C).", "r²SCAN+rVV10 spin–orbit single point in our DFT code (108 atoms): 14 s on one H200.", "r²SCAN+rVV10 spin–orbit single point with a search for a lower electronic state in our DFT code, 4 runs (109 atoms): 30 to 56 s each on one H100.", "r²SCAN+rVV10 search for a lower electronic state in our DFT code, 2 runs (109 atoms): 828 to 1,083 s each on 16 vCPUs (Intel Xeon 6975P-C)."]}